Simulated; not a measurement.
{"formula": "C10Cl8", "space_group": "P2_1/c", "property": "point defect", "of": {"defect": "Br on Cl's site", "site": ["Cl", "4e", 0.4748, 0.4986, 0.156]}, "method": {"name": "r²SCAN+rVV10 supercell at one k-point, searched from several starting structures in PBEsol, corrected for its size, and set against HSE06's band edges", "program": "VASP 6.6.1, with our DFT code for the band edges and the permittivity, and pydefect 0.10.1 for the correction"}, "notes": ["An electron that might trap itself beside it wasn't sought. Only the nearest neighbours are listed, so longer bonds may be left out. HSE06 often makes so wide a gap too narrow, by a few tenths of an eV or, in the widest, by over 2 eV, so levels may lie further from one edge or both than is given, and one just inside the true gap may be missed. The edges' error also passes into the formation energies of charged states, and of those with a shallow or localised carrier.", "The remaining notes are on the crystal's structure and ground state.", "In a crystal of molecules, the gap in r²SCAN+rVV10 was typically 35 to 45% narrower than by G₀W₀ in our tests."], "caution": "Some of these results are doubtful; see the notes after them.", "structure": {"cell": {"a": 9.655, "b": 7.086, "c": 19.317, "beta": 111.02}, "sites": [["C", "4e", 0.0334, 0.1245, 0.2373], ["C", "4e", 0.0578, 0.1752, 0.1162], ["C", "4e", 0.0946, 0.6797, 0.4181], ["C", "4e", 0.1075, 0.1294, 0.316], ["C", "4e", 0.1248, 0.1243, 0.1924], ["C", "4e", 0.1238, 0.6185, 0.3006], ["C", "4e", 0.1855, 0.6376, 0.3769], ["C", "4e", 0.2596, 0.1053, 0.3477], ["C", "4e", 0.277, 0.0723, 0.2267], ["C", "4e", 0.3433, 0.0636, 0.3029], ["Cl", "4e", 0.0176, 0.1822, 0.3759], ["Cl", "4e", 0.1608, 0.2435, 0.5662], ["Cl", "4e", 0.1757, 0.7356, 0.5099], ["Cl", "4e", 0.2454, 0.5694, 0.2563], ["Cl", "4e", 0.3487, 0.1178, 0.4417], ["Cl", "4e", 0.3726, 0.6151, 0.4226], ["Cl", "4e", 0.3777, -0.0074, 0.1754], ["Cl", "4e", 0.4748, 0.4986, 0.156]], "relaxed_in": "r²SCAN+rVV10", "starting_structure": "a measured one from the Crystallography Open Database"}, "values": {"host_band_gap_eV": 2.91, "stable_charges": [0], "transition_levels": [], "formation_energy_with_fermi_level_at_valence_band_top_eV": {"0": 1.39}, "formation_energy_with_fermi_level_in_mid_gap_eV": 1.39, "growth_for_these_energies": {"chemical_potentials_from_elements_at_0_K_eV": {"Br": -1.08, "Cl": -0.4}, "in_equilibrium_with": ["the phases into which the crystal would decompose, in its place", "Br₂ gas at 1000 K and 1 bar", "elemental C", "solid C₂Cl₆ from the Materials Project"]}}, "ground_state": {"method": "r²SCAN+rVV10", "program": "our DFT code", "energy_above_hull_meV_per_atom": 128, "magnetic_order": "none"}, "notes_on_the_results": {"notes": ["Charges from +2 to −2 were calculated, in a supercell of 144 atoms whose images lie 12.0 Å apart. There, at one mean-value k-point, away from Γ, VASP relaxed 16 defect structures with PBEsol, and then, with r²SCAN+rVV10, the best at each charge that the defect held. A relaxation stops, often at its first step in the second functional, once it is predicted to gain under 4 meV more in the first or 8 meV in the second, and that gain is counted. One that runs out of steps may have up to 50 meV left. The size correction (after Kumagai and Oba) uses a static permittivity of 2.4 to 4.3 by axis. Of three sites it is on the one that is lowest at a charge of 0, by 0.04 and 0.06 eV in PBEsol. Its other charges were started only there, and on another site its levels may differ. Of the eight sites that Cl has, only three were calculated.", "Aligned by the mean electrostatic potential, HSE06's valence-band top lies 0.35 eV below r²SCAN+rVV10's, and its conduction-band bottom 0.29 eV above r²SCAN+rVV10's, whose gap is 2.28 eV with the supercell's settings. Unless it is said below, a deep level stays put while those edges move, so its depth changes by that edge's shift.", "The defect is neutral at every Fermi level, with no level in the gap.", "At a charge of 0, it has 1 C at 1.88 Å, where Cl had 1 C at 1.71 Å.", "By these energies the crystal can't form from Cl₂ at 1000 K and 1 bar (−1.20 eV for Cl), so, of the growths that its competing phases allow, the one that needs the least of that gas is taken, whether or not it is the best. These energies put the crystal 128 meV per atom above its competing phases of other formulas, so it is taken as level with them, which narrows the chemical potentials' range or fixes them.", "No growth is in equilibrium with so unstable a crystal. Its own atoms' chemical potentials are on average 0.13 eV higher than those that are used, and one element's may be many times that, which would shift the formation energies, but not the levels."], "on_the_method": {"known_error": "This sort of defect wasn't checked systematically, but donors' levels deeper than 0.1 eV were 0.4 eV from measured ones on average, and anion vacancies' 0.6 eV; formation energies were 0.5 eV off for Schottky and Frenkel pairs, nearly all in halides, and a like calculation of neutral oxygen vacancies was 0.8 eV off."}}, "run_times": {"this_property": ["Our DFT code, r²SCAN single point, 2 runs (72 atoms): 8 s (8 k-points) and 27 s (36 k-points) on 16 vCPUs (Intel Xeon).", "Our DFT code, r²SCAN single point with band energies, 4 runs (72 atoms): from 30 s (18 k-points, bands at 4 k-points) to 74 s (8 k-points, bands at 38 k-points) on 16 vCPUs, summing to 3.6 min.", "Our DFT code, HSE06 single point with band energies (72 atoms, 4 k-points, bands at 3 k-points): 4.3 min on 32 vCPUs (Intel Xeon).", "Our DFT code, r²SCAN DFPT Γ-point phonons, permittivity and Born charges with their ground state (72 atoms, 12 k-points, further k-points of its own for the field's response): 8.0 min on 16 vCPUs (Intel Xeon).", "pydefect, finite-size charge corrections, 11 runs: 2 to 4 s each on 4 vCPUs (AMD EPYC), summing to 28 s.", "Its runs, timed or not, include those on the perfect crystal, and any on an element, but not those behind its hull of competing phases."]}}